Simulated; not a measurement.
{"formula": "CoNi14Al", "space_group": "Amm2", "property": "Bader charges", "method": {"name": "r²SCAN, with Bader's analysis of the density", "program": "our DFT code", "known_error": "In our tests on over 100 crystals, our DFT code's and VASP's mean charges of an element differed by 0.01 e in the median, and by about 0.3 e at most, in perchlorates, where our DFT code's match a calculation with all the electrons."}, "notes": ["Sites are numbered by element in the order of the structure's list, and are given only where an element's atoms differ by 0.05 e or more.", "A Bader charge is not an oxidation state: in a salt it's usually smaller, and in an alloy it also counts how the atoms share the space.", "Our own script averages the atoms' charges, and gives any maximum of the density on a bond between two like atoms of a non-metal or metalloid to those atoms.", "Electrons between the atoms, as in an electride, count as an atom's unless the density has a maximum there.", "The remaining notes are on the crystal's structure and ground state.", "r²SCAN puts the magnetic metals Cr, Fe and Co too low in energy beside many of their compounds, so one that has been made can seem unstable, most of all where that element is among its competing phases.", "r²SCAN can give a metal moments that are too large, or that the real one lacks, and can choose the wrong order."], "structure": {"cell": {"a": 8.076, "b": 4.939, "c": 8.551}, "sites": [["Co", "2a", 0, 0, 0], ["Ni", "2b", 0.5, 0, 0.1692], ["Ni", "2b", 0.5, 0, 0.6699], ["Ni", "4c", 0.2491, 0, 0.837], ["Ni", "4c", 0.2512, 0, 0.3364], ["Ni", "4d", 0, 0.2492, 0.7514], ["Ni", "4e", 0.5, 0.2503, 0.4186], ["Ni", "8f", 0.25, 0.2489, 0.0863], ["Al", "2a", 0, 0, 0.5014]], "relaxed_in": "r²SCAN", "starting_structure": "a calculated one from the Alexandria database"}, "values": {"mean_charges_e": {"Co": -0.18, "Ni": -0.14, "Al": 2.09}, "charges_of_unlike_sites_e": {"Ni1": 0.01, "Ni2": -0.02, "Ni3": 0.0, "Ni4": -0.16, "Ni5": -0.39, "Ni6": -0.02, "Ni7": -0.18}, "mean_basin_volumes_Å3": {"Co": 11.5, "Ni": 11.0, "Al": 4.7}}, "ground_state": {"method": "r²SCAN", "program": "our DFT code", "energy_above_hull_meV_per_atom": 45, "magnetic_order": "ferromagnetic"}, "run_times": {"this_property": ["Our DFT code, r²SCAN single point with Bader charges (16 atoms, 1,372 k-points, spin-polarised): 5.5 min on 16 vCPUs (AMD EPYC)."]}}